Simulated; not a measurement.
{"formula": "Ca5FeSi6O18", "space_group": "P-1", "property": "electric field gradients and quadrupole couplings", "method": {"name": "r²SCAN+U (U = 2.5 eV on Fe)", "program": "dft", "known_error": "In our tests on 74 crystals, none a known magnet or with a U, 83 quadrupole couplings lay typically 10% from the measured ones, but small ones can be far off, and in four salts with nearly degenerate d orbitals Fe's Mössbauer splittings were mostly 1.6 to 3 times too large."}, "notes": ["The gradients are for atoms at rest. Vzz is the tensor's principal value of largest size. A coupling is the size of eQVzz/h, for the isotope's tabulated quadrupole moment Q (Stone, IAEA, INDC(NDS)-0833, 2021). A site's number counts its element's sites in the structure's order.", "The gradients are those of the magnetic state, whose order, uneven filling of the orbitals or slight distortion can give a site a gradient or an asymmetry that the structure's symmetry forbids. Where it makes a site's atoms differ, the largest is given. An NQR line leaves out the hyperfine field of that order, which would split it.", "The remaining notes are on the crystal's structure and ground state.", "In our tests on oxides, the gap in r²SCAN with a U missed measured ones by 0.5 eV on average, and was about as often too wide as too narrow.", "r²SCAN+U can choose the wrong magnetic order, or give one to a crystal that really has none."], "caution": "Some of these results are doubtful; see the notes after them.", "values": {"sites": {"Ca1": {"Vzz_1e21_V_per_m2": 2.12, "asymmetry": 0.49, "isotope": "43Ca", "quadrupole_coupling_size_MHz": 2.09, "highest_NQR_line_MHz": 0.437}, "Ca2": {"Vzz_1e21_V_per_m2": -2.36, "asymmetry": 0.88, "isotope": "43Ca", "quadrupole_coupling_size_MHz": 2.32, "highest_NQR_line_MHz": 0.456}, "Ca3": {"Vzz_1e21_V_per_m2": -2.05, "asymmetry": 0.85, "isotope": "43Ca", "quadrupole_coupling_size_MHz": 2.02, "highest_NQR_line_MHz": 0.4}, "Fe": {"Vzz_1e21_V_per_m2": 16.6, "asymmetry": 0.58}, "Si1": {"Vzz_1e21_V_per_m2": -3.68, "asymmetry": 0.42}, "Si2": {"Vzz_1e21_V_per_m2": -4.7, "asymmetry": 0.49}, "Si3": {"Vzz_1e21_V_per_m2": -3.64, "asymmetry": 0.37}, "O1": {"Vzz_1e21_V_per_m2": 4.0, "asymmetry": 0.07, "Vzz_axis": "towards a neighbouring Si", "isotope": "17O", "quadrupole_coupling_size_MHz": 2.47, "highest_NQR_line_MHz": 0.741}, "O2": {"Vzz_1e21_V_per_m2": 8.04, "asymmetry": 0.48, "Vzz_axis": "at 22° to its shortest bond (to Si)", "isotope": "17O", "quadrupole_coupling_size_MHz": 4.97, "highest_NQR_line_MHz": 1.43}, "O3": {"Vzz_1e21_V_per_m2": 5.31, "asymmetry": 0.35, "Vzz_axis": "towards a neighbouring Si", "isotope": "17O", "quadrupole_coupling_size_MHz": 3.29, "highest_NQR_line_MHz": 0.964}, "O4": {"Vzz_1e21_V_per_m2": 8.56, "asymmetry": 0.15, "Vzz_axis": "along a", "isotope": "17O", "quadrupole_coupling_size_MHz": 5.3, "highest_NQR_line_MHz": 1.58}, "O5": {"Vzz_1e21_V_per_m2": 4.33, "asymmetry": 0.62, "Vzz_axis": "at 12° to its shortest bond (to Si)", "isotope": "17O", "quadrupole_coupling_size_MHz": 2.68, "highest_NQR_line_MHz": 0.754}, "O6": {"Vzz_1e21_V_per_m2": 4.21, "asymmetry": 0.55, "Vzz_axis": "towards a neighbouring Si", "isotope": "17O", "quadrupole_coupling_size_MHz": 2.61, "highest_NQR_line_MHz": 0.744}, "O7": {"Vzz_1e21_V_per_m2": 4.39, "asymmetry": 0.52, "Vzz_axis": "towards a neighbouring Si", "isotope": "17O", "quadrupole_coupling_size_MHz": 2.72, "highest_NQR_line_MHz": 0.778}, "O8": {"Vzz_1e21_V_per_m2": 7.8, "asymmetry": 0.53, "Vzz_axis": "at 23° to its shortest bond (to Si)", "isotope": "17O", "quadrupole_coupling_size_MHz": 4.83, "highest_NQR_line_MHz": 1.38}, "O9": {"Vzz_1e21_V_per_m2": 4.07, "asymmetry": 0.1, "Vzz_axis": "towards a neighbouring Si", "isotope": "17O", "quadrupole_coupling_size_MHz": 2.52, "highest_NQR_line_MHz": 0.755}}}, "structure": {"cell": {"a": 7.253, "b": 7.854, "c": 7.865, "alpha": 88.86, "beta": 62.75, "gamma": 76.49}, "sites": [["Ca", "1a", 0, 0, 0], ["Ca", "2i", 0.2051, 0.7012, 0.2544], ["Ca", "2i", 0.3087, 0.3003, 0.7491], ["Fe", "1d", 0.5, 0, 0], ["Si", "2i", 0.0335, 0.3104, 0.2268], ["Si", "2i", 0.2494, 0.1026, 0.4546], ["Si", "2i", 0.4109, 0.6936, 0.7633], ["O", "2i", 0.0221, 0.5146, 0.2114], ["O", "2i", 0.0619, 0.2365, 0.4134], ["O", "2i", 0.1319, 0.0997, 0.6846], ["O", "2i", 0.1934, 0.7268, 0.7391], ["O", "2i", 0.2143, 0.1808, 0.0368], ["O", "2i", 0.3423, 0.8112, 0.9589], ["O", "2i", 0.3622, 0.9275, 0.307], ["O", "2i", 0.4245, 0.2207, 0.4201], ["O", "2i", 0.4938, 0.5126, 0.2473]], "relaxed_in": "r²SCAN+U (U = 2.5 eV on Fe)", "starting_structure": "a calculated one from the Open Quantum Materials Database"}, "ground_state": {"method": "r²SCAN+U", "program": "dft", "energy_above_hull_meV_per_atom": 1, "magnetic_order": "ferromagnetic", "kind_of_order_is_decided_in_this_method": false}, "notes_on_the_results": {"notes": ["By Löwdin's projections, O2's p orbital along the axis of Vzz holds 1.60 electrons, and the two across it 1.80 each on average; O4's p orbital along the axis of Vzz holds 1.60 electrons, and the two across it 1.81 each on average; O8's p orbital along the axis of Vzz holds 1.60 electrons, and the two across it 1.79 each on average. These counts move charge from anions to cations, so they compare only between sites with like neighbours, and to about 0.03 electron. In our tests such counts followed large changes of a gradient, but not always those of about 10%.", "Where the asymmetry is near 1, Vzz's sign and axis say little.", "The remaining notes are on the crystal's structure and ground state.", "The magnetic order is undecided, since the lowest states are too close to rank with confidence. The spins lie 7.3 Å or more apart and hardly couple, so they would be paramagnetic at all but the lowest temperatures.", "The electrons with a U may settle in several states, and this is the lowest that a search found in this cell."]}, "run_times": {"this_property": ["r²SCAN+U single point with electric field gradients (30 atoms, 120 k-points, spin-polarised): 74 s on 16 vCPUs (AMD EPYC).", "r²SCAN+U single point (30 atoms, 120 k-points, spin-polarised): 56 s on 16 vCPUs (AMD EPYC).", "Together these used 35 vCPU-minutes."]}}